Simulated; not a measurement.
{"formula": "Sb4O5F2", "space_group": "P2_1/c", "property": "Bader charges", "method": {"name": "r²SCAN+rVV10, with Bader's analysis of the density", "program": "our DFT code", "known_error": "In our tests on over 100 crystals, our DFT code's and VASP's mean charges of an element differed by 0.01 e in the median, and by about 0.3 e at most, in perchlorates, where our DFT code's match a calculation with all the electrons."}, "notes": ["A Bader charge is not an oxidation state: in a salt it's usually smaller, and in an alloy it also counts how the atoms share the space.", "Our own script averages the atoms' charges, and gives any maximum of the density on a bond between two like atoms of a non-metal or metalloid to those atoms.", "The values leave out spin–orbit coupling.", "The remaining notes are on the crystal's structure and ground state.", "The gap in r²SCAN+rVV10 is typically 20 to 30% too narrow, by our tests."], "structure": {"cell": {"a": 5.739, "b": 5.067, "c": 13.383, "beta": 95.21}, "sites": [["Sb", "4e", 0.1976, 0.2244, 0.5555], ["Sb", "4e", 0.2431, 0.5843, 0.7981], ["O", "2a", 0, 0, 0], ["O", "4e", 0.0706, 0.0157, 0.4164], ["O", "4e", 0.0987, 0.1795, 0.2051], ["F", "4e", 0.457, 0.212, 0.3616]], "relaxed_in": "r²SCAN+rVV10", "starting_structure": "a calculated one from the Materials Project"}, "values": {"mean_charges_e": {"Sb": 2.02, "O": -1.29, "F": -0.81}, "mean_basin_volumes_Å3": {"Sb": 21.2, "O": 15.0, "F": 16.9}}, "ground_state": {"method": "r²SCAN+rVV10", "program": "our DFT code", "energy_above_hull_meV_per_atom": 45, "magnetic_order": "none"}, "notes_on_the_results": {"notes": ["The remaining notes are on the crystal's structure and ground state.", "Another structure of this formula, one from the Materials Project in space group Pnma, whose strongest bonds, judged by their lengths, form chains, lies 16 meV per atom below the crystal."]}, "run_times": {"this_property": ["Our DFT code, r²SCAN+rVV10 single point with Bader charges (22 atoms, 100 k-points): 22 s on 16 vCPUs (AMD EPYC)."]}}